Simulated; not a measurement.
{"formula": "KAgCoCl5", "space_group": "C2/c", "property": "band gap", "method": {"name": "HSE06, without phonons or spin–orbit coupling", "program": "dft", "known_error": "In our tests on 44 magnetic insulators of 3d metals, HSE06 missed the measured gap, mostly an edge of absorption, by 0.7 eV on average, and was usually too wide."}, "notes": ["Whether the gap is direct is judged in the zone of the magnetic cell, which is twice as large as the crystal's primitive cell and folds its bands.", "HSE06 can hold up moments and open a false gap in a compound that is really a metal, as many with one d electron or a mixed valence are.", "The remaining notes are on the crystal's structure and ground state.", "A non-collinear magnetic order, of which none was calculated, may be lower.", "r²SCAN+U+rVV10 can choose the wrong magnetic order, or give one to a crystal that really has none."], "caution": "The crystal's structure or ground state is in some doubt; see the notes after the results.", "values": {"band_gap_eV": 1.24, "gap_type": "direct", "least_direct_gap_eV": 1.24, "sizes_of_the_largest_moments_within_atomic_spheres_μB": {"Co": 2.59, "Ag": 0.36, "Cl": 0.13}}, "structure": {"cell": {"a": 8.836, "b": 11.266, "c": 8.869, "beta": 110.76}, "sites": [["K", "4e", 0, 0.3607, 0.25], ["Ag", "4a", 0, 0, 0], ["Co", "4e", 0, 0.6966, 0.25], ["Cl", "4e", 0, 0.0802, 0.25], ["Cl", "8f", 0.1301, 0.194, 0.6156], ["Cl", "8f", 0.1718, 0.4149, 0.949]], "relaxed_in": "r²SCAN+U+rVV10 (U = 2.3 eV on Co)", "starting_structure": "a calculated one from the Alexandria database"}, "ground_state": {"method": "r²SCAN+U+rVV10", "program": "dft", "energy_above_hull_meV_per_atom": 50, "band_gap_eV": 0.35, "magnetic_order": "antiferromagnetic", "kind_of_order_is_decided_in_this_method": false}, "notes_on_the_results": {"notes": ["The remaining notes are on the crystal's structure and ground state.", "The magnetic order is undecided, since the lowest states are too close to rank with confidence."]}, "run_times": {"this_property": ["HSE06 single point with band energies (32 atoms, 8 k-points, bands at 5 k-points, spin-polarised): 2.4 min on 32 vCPUs (Intel Xeon)."]}}